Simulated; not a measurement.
{"formula": "BiSCl", "space_group": "Pnma", "property": "Bader charges", "method": {"name": "r²SCAN+rVV10, with Bader's analysis of the density", "program": "our DFT code", "known_error": "In our tests on over 100 crystals, our DFT code's and VASP's mean charges of an element differed by 0.01 e in the median, and by about 0.3 e at most, in perchlorates, where our DFT code's match a calculation with all the electrons."}, "notes": ["A Bader charge is not an oxidation state: in a salt it's usually smaller, and in an alloy it also counts how the atoms share the space.", "Our own script averages the atoms' charges, and gives any maximum of the density on a bond between two like atoms of a non-metal or metalloid to those atoms.", "The values leave out spin–orbit coupling.", "The remaining notes are on the crystal's structure and ground state.", "A crystal with this formula and space group has been made, but this one began from another, predicted structure, and needn't have the same arrangement of atoms.", "Without spin–orbit coupling, the gap in r²SCAN+rVV10 of a compound of Pb, Bi or Po can be far wider than the real one, as it is in PbTe and Bi₂Te₃.", "With spin–orbit coupling a gap in r²SCAN+rVV10 is usually too narrow, so it needn't be nearer the real one than the gap without."], "caution": "The crystal's structure or ground state is in some doubt; see the notes after the results.", "structure": {"cell": {"a": 10.627, "b": 4.066, "c": 7.447}, "sites": [["Bi", "4c", 0.1464, 0.25, 0.1012], ["S", "4c", 0.3962, 0.25, 0.3662], ["Cl", "4c", 0.3823, 0.25, 0.8767]], "relaxed_in": "r²SCAN+rVV10", "starting_structure": "a calculated one from the Open Quantum Materials Database"}, "values": {"mean_charges_e": {"Bi": 1.5, "S": -0.86, "Cl": -0.65}, "mean_basin_volumes_Å3": {"Bi": 22.1, "S": 28.0, "Cl": 30.0}}, "ground_state": {"method": "r²SCAN+rVV10", "program": "our DFT code", "energy_above_hull_meV_per_atom": 8, "magnetic_order": "none"}, "notes_on_the_results": {"notes": ["The remaining notes are on the crystal's structure and ground state.", "The crystal's relaxation moved far from the starting structure.", "The crystal lies 8 meV per atom above another structure of this formula, a measured one (COD 8103601) in space group Pnma too but with its atoms arranged differently."]}, "run_times": {"this_property": ["Our DFT code, r²SCAN+rVV10 single point with Bader charges (12 atoms, 120 k-points): 42 s on 4 vCPUs (Intel Xeon)."]}}